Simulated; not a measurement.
{"material": "amorphous SiO₂/largely crystalline HfO₂ with an oxide layer of 75% Ga and 25% Ge", "family": "dipole layers between amorphous silica and largely crystalline hafnia", "design": {"dopant": "Ge", "codopant": "Ga", "share": 75}, "added_cations_1e14_per_cm2": {"Ga": 5.44, "Ge": 1.81}, "method": "Learned potentials made this structure. NEP89 quenched the two films, and PET-MAD relaxed them, and then, with every mass set to 25 u, melted the middle of the stack at 5000 K, held it at 3200 K for 4.5 ps, cooled it to 1400 K in 9 ps and then to 100 K, and relaxed it. r²SCAN at 500 eV (PAW, Γ point, dipole correction) then relaxed it for up to 12 steps, towards 0.12 eV/Å. Atoms tagged 0 stayed where the potentials put them, and those tagged 2 moved as one body. The undoped stacks' and crystalline oxides' values were calculated beforehand in the DFT code, with the same PAW files. A threshold shift is the vacuum step of a blank, which is the same stack with a layer of HfO₂, less this stack's.", "check_against_measurements": "This method missed its check: for six elements, differences between mean shifts were 0.32 V off, where 0.25 was allowed and predicting no change gives 0.44. That supports a large change's direction, and not its size. The other quantities are unchecked. No measured shift was compared for Ga. No measured shift was compared for Ge.", "limits": "There is no silicon channel, gate metal or fixed charge, and the layer was put at the interface by hand. The potentials have no explicit long-range electrostatics. PET-MAD's energies favour large dipoles more than r²SCAN's do, so it probably exaggerates differences between layers. The slab's free faces can set its gap. The melt's height is fixed by an assumed volume for each oxide, which the added thickness mostly repeats.", "note": "This is one small glass. Its step scatters from glass to glass by 0.6 to 1.2 V, depending on the layer, so only the mean of many is a prediction. A state's shares are as the DFT code divides it among the atoms, and another division would give other shares.", "zero_of_the_shifts": "The blank only adds HfO₂ to HfO₂, which should shift nothing, yet its vacuum step lies 0.26 ± 0.05 V from that of the stack with no layer, for an unknown cause. So the zero of these shifts is unsure by about that much, and those from the blank were mostly more negative than the measured ones.", "threshold_shift_of_all_cells_V": {"mean": 0.175, "standard_error": 0.072, "cells": 128, "mean_from_the_stack_with_no_layer": 0.44}, "r2SCAN": {"vacuum_step_hafnia_less_silica_eV": -1.052, "slab_gap_eV": 3.436, "highest_filled_state_shares": {"O": 0.96, "Si": 0.03, "Hf": 0.01, "Ge": 0.0, "Ga": 0.0}, "lowest_empty_state_shares": {"O": 0.55, "Si": 0.03, "Hf": 0.09, "Ge": 0.05, "Ga": 0.27}, "threshold_shift_V": 0.036, "largest_force_left_eV_per_angstrom": 0.101, "dopants": {"Ga": {"effective_coordination_number": 3.95, "oxygen_bond_angstrom": 1.856, "share_of_its_oxygens_on_Si": 0.37, "share_of_its_oxygens_on_Hf": 0.63}, "Ge": {"effective_coordination_number": 4.38, "oxygen_bond_angstrom": 1.787, "share_of_its_oxygens_on_Si": 0.0, "share_of_its_oxygens_on_Hf": 1.0}}, "Si_O_Si_bridges": 41, "oxygens_on_one_Si": 14, "O_O_bonds": 0}, "structure_from_the_learned_potentials": {"cell_angstrom": [10.5, 10.5, 29.0], "elements": "O Si O O O Si Si Si Si O O Si O O O O Si O O O O O O Si O Si O O O O O Si O O O O Si O O Si O O Si O Si Si O O O Si Si Si Si O Si Si O Si O O O Si Si O O O O O O O O O O Hf O O O Hf Hf Hf O O O Hf O O O O Hf Hf Hf Hf O Hf Hf O O O O O Hf Hf O O O Hf Hf Hf O O O O O O O Hf O O O O O O O Hf O O Hf Hf Hf O O Hf O O O O Hf O O O O O O Hf O O Ge O O Ge O O O O Ga Ga Ga Ga O Ga O O O Ga O", "tags": "100111011111110000011000110101110111101010111000010100011101000001110001222211122121211111112122112221212221222211121112211212122111221122112212111111111111111111111", "positions_angstrom": [[4.822, 9.532, 12.491], [4.524, 10.298, 5.958], [1.972, 4.996, 6.504], [3.518, 0.244, 9.937], [1.33, 5.333, 12.64], [3.15, 4.116, 10.072], [3.104, 3.962, 7.074], [8.907, 5.576, 11.505], [5.518, 8.472, 11.438], [1.005, 8.485, 10.397], [8.493, 6.227, 12.932], [0.763, 9.048, 11.924], [4.1, 2.8, 10.125], [7.566, 2.801, 10.319], [4.598, 0.019, 7.596], [3.506, 0.895, 5.294], [0.924, 6.164, 6.969], [7.426, 4.479, 6.351], [9.435, 8.549, 8.668], [9.779, 4.192, 11.69], [7.131, 8.736, 11.497], [1.912, 10.171, 6.899], [0.801, 6.593, 8.538], [9.848, 1.529, 6.302], [0.912, 7.974, 13.081], [8.568, 6.193, 14.534], [3.828, 8.836, 5.734], [7.942, 0.787, 12.102], [4.62, 3.964, 6.407], [1.633, 3.738, 10.508], [3.787, 5.493, 13.799], [10.473, 7.573, 9.539], [3.237, 8.404, 8.252], [5.913, 0.892, 10.507], [3.32, 8.048, 14.034], [2.919, 1.117, 17.892], [4.38, 1.361, 10.742], [7.57, 10.186, 7.551], [8.43, 4.676, 15.166], [2.565, 8.672, 6.778], [9.669, 9.386, 11.921], [9.697, 3.078, 6.708], [7.476, 1.263, 10.608], [5.253, 6.992, 12.019], [4.204, 9.339, 14.0], [2.15, 1.126, 6.177], [9.974, 0.565, 7.615], [9.91, 5.659, 6.585], [6.497, 2.114, 6.938], [4.591, 5.542, 12.352], [7.138, 0.727, 6.367], [8.173, 9.629, 12.304], [8.919, 4.444, 7.057], [8.658, 4.427, 8.675], [4.135, 9.626, 8.88], [7.357, 4.217, 9.585], [5.115, 8.762, 9.889], [0.9, 3.955, 11.967], [6.092, 4.233, 8.553], [1.676, 10.344, 12.128], [2.488, 2.455, 7.073], [8.942, 10.105, 8.433], [6.124, 3.7, 7.01], [1.508, 7.546, 6.295], [8.492, 1.073, 5.522], [7.483, 5.316, 10.741], [8.512, 0.36, 9.781], [9.664, 6.668, 10.592], [3.309, 4.565, 8.539], [6.03, 0.002, 5.422], [0.724, 1.404, 5.445], [3.652, 5.286, 11.05], [3.523, 2.62, 21.888], [5.274, 3.737, 22.169], [0.027, 5.147, 21.687], [5.267, 5.108, 23.638], [3.189, 6.834, 18.957], [3.749, 4.605, 15.856], [7.096, 4.779, 19.356], [7.026, 1.154, 23.278], [7.024, 10.398, 21.696], [7.272, 9.221, 17.918], [1.772, 10.358, 23.65], [3.756, 10.204, 19.466], [7.021, 7.871, 21.879], [8.966, 3.061, 16.934], [3.357, 3.869, 17.796], [10.14, 8.316, 18.46], [0.223, 7.679, 16.597], [0.044, 10.207, 19.56], [1.92, 6.578, 14.039], [10.387, 4.464, 16.153], [3.512, 5.148, 21.687], [7.174, 3.031, 16.003], [8.777, 3.736, 22.172], [8.77, 5.111, 23.639], [1.843, 9.454, 19.943], [5.322, 9.121, 20.055], [8.779, 10.358, 23.648], [5.274, 10.359, 23.652], [5.271, 8.989, 22.179], [3.531, 5.052, 19.55], [3.52, 10.396, 21.695], [5.358, 9.321, 15.126], [0.026, 2.621, 21.89], [3.517, 6.399, 23.272], [1.774, 3.738, 22.175], [9.649, 2.464, 18.715], [0.025, 10.399, 21.691], [0.02, 7.873, 21.882], [5.277, 2.301, 23.698], [1.766, 7.551, 23.702], [7.625, 6.608, 18.909], [3.818, 9.262, 17.542], [2.038, 3.768, 19.939], [3.525, 1.152, 23.278], [6.577, 3.946, 17.649], [10.198, 6.43, 14.943], [9.287, 9.005, 15.974], [1.776, 2.301, 23.706], [5.272, 7.549, 23.7], [0.795, 3.121, 17.474], [5.036, 3.195, 15.209], [7.019, 6.402, 23.268], [8.742, 3.862, 19.909], [7.016, 5.147, 21.683], [6.86, 0.079, 19.63], [8.772, 8.989, 22.175], [0.026, 1.15, 23.279], [7.557, 7.225, 15.24], [2.077, 7.17, 16.163], [7.224, 9.164, 15.776], [7.028, 2.622, 21.885], [8.767, 7.551, 23.699], [4.627, 6.142, 16.615], [5.285, 4.26, 20.043], [1.77, 8.989, 22.176], [3.519, 7.872, 21.888], [7.378, 0.932, 15.94], [5.618, 4.314, 12.428], [1.77, 5.109, 23.649], [8.775, 2.302, 23.705], [1.212, 9.677, 16.325], [0.02, 6.403, 23.272], [7.151, 2.562, 13.892], [1.325, 2.698, 12.921], [8.402, 8.094, 18.738], [8.627, 9.173, 20.116], [4.131, 1.65, 12.399], [2.127, 2.629, 18.492], [0.897, 1.594, 19.524], [9.883, 0.561, 17.81], [10.257, 5.869, 17.429], [9.967, 1.242, 14.648], [2.313, 1.201, 13.068], [5.399, 2.833, 13.395], [10.158, 0.161, 16.066], [2.857, 10.405, 16.419], [8.502, 1.198, 19.746], [8.231, 1.118, 14.139], [7.855, 9.734, 13.887], [1.782, 4.671, 15.378], [3.268, 0.224, 14.549], [3.558, 7.443, 17.283], [5.23, 1.088, 19.353]]}, "structure_after_r2SCAN": {"cell_angstrom": [10.5, 10.5, 29.0], "elements": "O Si O O O Si Si Si Si O O Si O O O O Si O O O O O O Si O Si O O O O O Si O O O O Si O O Si O O Si O Si Si O O O Si Si Si Si O Si Si O Si O O O Si Si O O O O O O O O O O Hf O O O Hf Hf Hf O O O Hf O O O O Hf Hf Hf Hf O Hf Hf O O O O O Hf Hf O O O Hf Hf Hf O O O O O O O Hf O O O O O O O Hf O O Hf Hf Hf O O Hf O O O O Hf O O O O O O Hf O O Ge O O Ge O O O O Ga Ga Ga Ga O Ga O O O Ga O", "tags": "100111011111110000011000110101110111101010111000010100011101000001110001222211122121211111112122112221212221222211121112211212122111221122112212111111111111111111111", "positions_angstrom": [[4.799, 9.543, 12.472], [4.524, 10.298, 5.958], [1.972, 4.996, 6.504], [3.491, 0.234, 9.925], [1.28, 5.354, 12.591], [3.111, 4.119, 10.064], [3.104, 3.962, 7.074], [8.867, 5.584, 11.493], [5.491, 8.466, 11.432], [0.995, 8.454, 10.419], [8.438, 6.238, 12.909], [0.709, 9.045, 11.925], [4.051, 2.798, 10.119], [7.558, 2.809, 10.325], [4.598, 0.019, 7.596], [3.506, 0.895, 5.294], [0.924, 6.164, 6.969], [7.426, 4.479, 6.351], [9.435, 8.549, 8.668], [9.729, 4.197, 11.683], [7.104, 8.713, 11.472], [1.912, 10.171, 6.899], [0.801, 6.593, 8.538], [9.848, 1.529, 6.302], [0.806, 7.996, 13.114], [8.474, 6.182, 14.513], [3.828, 8.836, 5.734], [7.892, 0.777, 12.082], [4.62, 3.964, 6.407], [1.585, 3.753, 10.477], [3.715, 5.489, 13.781], [10.463, 7.565, 9.539], [3.237, 8.404, 8.252], [5.881, 0.913, 10.48], [3.251, 8.051, 13.945], [2.82, 1.083, 17.864], [4.344, 1.36, 10.727], [7.57, 10.186, 7.551], [8.323, 4.664, 15.136], [2.565, 8.672, 6.778], [9.624, 9.401, 11.868], [9.697, 3.078, 6.708], [7.449, 1.267, 10.587], [5.204, 6.994, 12.013], [4.136, 9.341, 13.963], [2.15, 1.126, 6.177], [9.974, 0.565, 7.615], [9.91, 5.659, 6.585], [6.497, 2.114, 6.938], [4.539, 5.546, 12.348], [7.138, 0.727, 6.367], [8.131, 9.62, 12.278], [8.919, 4.444, 7.057], [8.658, 4.427, 8.675], [4.135, 9.626, 8.88], [7.352, 4.217, 9.58], [5.111, 8.764, 9.881], [0.852, 3.968, 11.936], [6.092, 4.233, 8.553], [1.624, 10.342, 12.111], [2.488, 2.455, 7.073], [8.942, 10.105, 8.433], [6.124, 3.7, 7.01], [1.508, 7.546, 6.295], [8.492, 1.073, 5.522], [7.448, 5.331, 10.721], [8.492, 0.37, 9.77], [9.638, 6.66, 10.577], [3.309, 4.565, 8.539], [6.03, 0.002, 5.422], [0.724, 1.404, 5.445], [3.607, 5.287, 11.044], [3.344, 2.523, 21.851], [5.094, 3.64, 22.132], [-0.152, 5.05, 21.65], [5.088, 5.01, 23.601], [3.1, 6.778, 18.926], [3.647, 4.574, 15.839], [6.92, 4.702, 19.32], [6.847, 1.057, 23.242], [6.845, 10.3, 21.66], [7.139, 9.151, 17.871], [1.593, 10.26, 23.614], [3.601, 10.143, 19.446], [6.842, 7.774, 21.843], [8.845, 3.048, 16.919], [3.208, 3.836, 17.762], [9.99, 8.267, 18.412], [0.133, 7.663, 16.564], [-0.126, 10.139, 19.517], [1.851, 6.584, 14.012], [10.292, 4.436, 16.129], [3.333, 5.05, 21.651], [7.082, 3.013, 15.97], [8.598, 3.638, 22.135], [8.591, 5.013, 23.602], [1.675, 9.385, 19.905], [5.161, 9.046, 20.014], [8.6, 10.261, 23.612], [5.095, 10.261, 23.615], [5.092, 8.891, 22.142], [3.364, 4.988, 19.527], [3.341, 10.299, 21.658], [5.262, 9.31, 15.114], [-0.153, 2.523, 21.853], [3.338, 6.302, 23.236], [1.595, 3.641, 22.139], [9.52, 2.394, 18.684], [-0.154, 10.301, 21.654], [-0.159, 7.775, 21.846], [5.098, 2.203, 23.662], [1.587, 7.454, 23.666], [7.485, 6.517, 18.837], [3.709, 9.219, 17.526], [1.866, 3.7, 19.904], [3.346, 1.054, 23.242], [6.411, 3.866, 17.613], [10.096, 6.414, 14.934], [9.203, 8.981, 15.926], [1.597, 2.203, 23.669], [5.092, 7.451, 23.664], [0.666, 3.049, 17.419], [4.929, 3.168, 15.172], [6.84, 6.304, 23.231], [8.535, 3.747, 19.875], [6.837, 5.049, 21.646], [6.718, -0.002, 19.608], [8.593, 8.891, 22.138], [-0.153, 1.052, 23.242], [7.458, 7.212, 15.21], [2.001, 7.177, 16.123], [7.141, 9.157, 15.743], [6.849, 2.524, 21.848], [8.588, 7.453, 23.663], [4.541, 6.108, 16.57], [5.11, 4.181, 20.004], [1.59, 8.891, 22.139], [3.34, 7.774, 21.852], [7.293, 0.906, 15.899], [5.572, 4.325, 12.424], [1.591, 5.011, 23.613], [8.596, 2.204, 23.669], [1.13, 9.666, 16.307], [-0.16, 6.305, 23.236], [7.062, 2.543, 13.86], [1.29, 2.711, 12.886], [8.258, 8.009, 18.683], [8.449, 9.056, 20.083], [4.077, 1.647, 12.378], [1.989, 2.574, 18.456], [0.764, 1.517, 19.477], [9.729, 0.514, 17.76], [10.21, 5.837, 17.404], [9.888, 1.236, 14.615], [2.251, 1.201, 13.046], [5.32, 2.834, 13.367], [10.074, 0.138, 16.023], [2.782, 10.375, 16.391], [8.403, 1.079, 19.716], [8.155, 1.108, 14.103], [7.797, 9.712, 13.853], [1.685, 4.668, 15.347], [3.192, 0.214, 14.515], [3.476, 7.401, 17.26], [5.094, 1.02, 19.378]]}, "run_times": ["melt and quench of 2 cells with the learned potential PET-MAD, 64 runs (165 atoms): 2,608 to 5,691 s each on 4 vCPUs (AMD EPYC, Intel Xeon).", "r²SCAN relaxation, 128 runs (165 atoms): 103 to 816 s each on 16 vCPUs (AMD EPYC, Intel Xeon).", "HSE06 single point, 4 runs (165 atoms): 396 to 759 s each on 16 vCPUs (AMD EPYC)."]}